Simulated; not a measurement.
{"formula": "NaPrTe2", "space_group": "Fd-3m", "property": "point defect", "of": {"defect": "Mg on Pr's site"}, "method": {"name": "HSE06 supercell at one k-point, with the atoms held where r²SCAN+rVV10 left them after a search in PBEsol, and corrected for its size", "program": "VASP 6.6.1, with our DFT code for the band gap and the permittivities, and pydefect 0.10.1 for the correction", "known_error": "Only two deep acceptors' levels were checked, which were 0.06 and 0.13 eV deeper than measured; it binds localised holes less deeply than our study in r²SCAN, by up to 2 eV in the widest gaps."}, "notes": ["Charges from +1 to −1 were calculated, in a supercell of 64 atoms whose images lie 12.9 Å apart. There, at one mean-value k-point, away from Γ, VASP relaxed nine defect structures with PBEsol, and then, with r²SCAN+rVV10, the best at each charge that the defect held. A relaxation stops, often at its first step in the second functional, once it is predicted to gain under 4 meV more in the first or 8 meV in the second, and that gain is counted. One that runs out of steps may have up to 50 meV left. The size correction (after Kumagai and Oba) uses a static permittivity of 15.7.", "This Mg has no valence electron left to give once the defect's charge is −1, so at +1 the further holes are on the host's atoms. Only the nearest neighbours are listed, so longer bonds may be left out.", "The remaining notes are on the crystal's structure and ground state.", "Pr is calculated as trivalent, with its 4f electrons held in the core, so their moment and levels are left out. Its PAW file is pslibrary's, regenerated with an added f projector that was set by agreement with VASP.", "The gap in r²SCAN+rVV10 is typically 20 to 30% too narrow, by our tests.", "With spin–orbit coupling a gap in r²SCAN+rVV10 is usually too narrow, so it needn't be nearer the real one than the gap without.", "The ground state's values with spin–orbit coupling are our DFT code's without it, plus the changes that VASP finds in r²SCAN, since our DFT code can't add it with our PAW files that hold 4f electrons in the core."], "caution": "Some of these results are doubtful; see the notes after them.", "values": {"host_band_gap_eV": 1.62, "stable_charges": [1, -1], "further_charges_may_be_stable": true, "transition_levels": [{"charges": "+1/-1", "above_valence_band_eV": 0.24, "below_conduction_band_eV": 1.39}]}, "structure": {"origin_choice": 2, "cell": {"a": 12.869}, "sites": [["Na", "16c", 0, 0, 0], ["Pr", "16d", 0.5, 0.5, 0.5], ["Te", "32e", 0.2516, 0.2516, 0.2516]], "relaxed_in": "r²SCAN+rVV10", "starting_structure": "a measured one from the Crystallography Open Database"}, "ground_state": {"method": "r²SCAN+rVV10", "program": "our DFT code", "energy_above_hull_meV_per_atom": 0, "magnetic_order_without_4f_moments": "none"}, "notes_on_the_results": {"notes": ["VASP then ran HSE06 on three of the defect's structures and on the perfect cell, with the atoms held. Those are the states that were stable in r²SCAN or might become so, and the hybrid hasn't tested any other charge. The valence-band top is the perfect cell's highest level, moved by r²SCAN's step from its k-point to the true top, and the gap of 1.6 eV is HSE06's by our DFT code. These values leave out spin–orbit coupling, which narrows the ground state's gap by 0.29 eV. The 4f electrons of Pr are held in the core, so any band edge, level or trapping that they would bring is left out.", "As the Fermi level rises through the gap, the defect's charge goes from +1 to −1. (+1/−1) lies 0.24 eV above the valence-band top and 1.39 eV below the conduction-band bottom. It takes more than one electron at once (negative U), and there the charge 0 lies 0.14 eV higher.", "Counting from the valence-band top, the study from r²SCAN+rVV10's energies, in the same gap, has (0/−1) at 0.22 eV. That study's energy at a charge of 0 isn't plain r²SCAN's, whose self-interaction tends to spread a carrier. The trapped hole's energy is taken from its orbital, as calculated in the same structure without that carrier.", "At a charge of −1, it has 6 Te at 3.09 to 3.12 Å, where Pr had 6 Te at 3.20 Å. At a charge of +1, it has 6 Te at 2.81 to 3.20 Å, where Pr had 6 Te at 3.20 Å, and lies 0.6 Å off the site, and 2 Te atoms have moved 0.8 Å towards the defect's site, and two Te have formed a bond of 2.86 Å.", "No starting structure put a second hole into the first one's distortion, so a state with two may lie lower than any here, which would deepen its level or add one.", "The remaining notes are on the crystal's structure and ground state.", "The ground state's band edges weren't searched for again with spin–orbit coupling, so its gap with that may be too wide."]}, "run_times": {"this_property": ["Our DFT code, r²SCAN single point, 2 runs (16 atoms): 5 s (16 k-points) and 10 s (4×4×4 k-mesh) on 4 vCPUs.", "Our DFT code, r²SCAN single point with band energies, 3 runs (16 atoms): from 9 s (16 k-points, bands at 2 k-points) to 35 s (16 k-points, bands at 22 k-points) on 4 vCPUs (Intel Xeon), summing to 59 s.", "Our DFT code, HSE06 single point (16 atoms, 3×3×3 k-mesh): 66 s on 16 vCPUs (Intel Xeon).", "Our DFT code, r²SCAN DFPT Γ-point phonons, permittivity and Born charges with their ground state (16 atoms, 4×4×4 k-mesh, 6×6×6 k-mesh for the field's response in a reduced basis): 2.1 min on one H100 GPU.", "pydefect, finite-size charge corrections, 17 runs: 2 to 3 s each on 4 vCPUs, summing to 37 s.", "Its runs, timed or not, include those on the perfect crystal, and the semilocal search for the defect's structures."]}}